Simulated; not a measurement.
{"material": "amorphous Hf₆₁Ba₃₉ oxide", "nominal_atomic_percent": {"Ba": 14.94, "Hf": 23.37, "O": 61.69}, "how_its_cells_were_made": "The learned potential PET-MAD-S 1.6 cooled 6 melts of about 100 atoms (starting temperature 4400 to 4500 K) at 97 to 99 K/ps, with its pressure corrected to DFT's, to 45% of their starting temperature, and then to 300 K in a few ps. VASP, in r²SCAN+rVV10 without spin, then relaxed each glass's atoms and volume at 0 K. Springs kept the hot anions from pairing. So fast a quench leaves more disorder than a real glass has, and the composition may really crystallise or unmix.", "cell": "Number 6 of 6. One cell's values scatter about the glass's.", "atoms_in_the_cell": {"Ba": 15, "Hf": 24, "O": 63}, "structure": {"method": "A learned potential's quench, last relaxed in r²SCAN+rVV10 by our DFT code.", "cubic_cell_side_angstrom": 11.798, "positions_angstrom": {"Ba": [[4.5, 7.85, 0.15], [5.86, 6.54, 8.84], [10.5, 11.04, 6.75], [9.48, 6.51, 6.32], [0.86, 5.82, 10.35], [3.98, 2.8, 9.34], [0.37, 1.01, 9.85], [9.54, 1.17, 1.14], [2.48, 0.97, 6.05], [8.2, 11.04, 3.83], [2.77, 8.77, 6.47], [4.51, 10.09, 3.35], [1.45, 7.68, 2.73], [8.43, 9.53, 9.01], [10.75, 5.1, 1.94]], "Hf": [[0.64, 11.08, 3.23], [7.41, 7.1, 3.07], [7.98, 9.42, 0.44], [9.39, 4.12, 9.51], [8.82, 2.63, 6.56], [7.81, 1.1, 9.6], [7.0, 3.38, 0.33], [2.83, 11.35, 0.15], [1.49, 9.59, 9.35], [6.76, 8.67, 6.13], [7.8, 4.04, 3.83], [0.16, 3.48, 7.43], [1.5, 2.13, 1.75], [5.4, 3.93, 6.03], [5.84, 0.36, 6.4], [4.67, 10.47, 8.99], [6.04, 0.08, 0.38], [8.53, 6.6, 11.11], [4.48, 6.48, 4.0], [4.99, 1.91, 2.83], [3.38, 4.47, 1.08], [11.18, 9.15, 0.42], [1.73, 5.14, 5.26], [11.32, 2.09, 4.38]], "O": [[9.56, 10.36, 1.15], [6.82, 1.33, 1.82], [5.51, 7.62, 2.55], [5.97, 9.18, 8.02], [4.96, 8.06, 5.18], [5.22, 3.53, 1.21], [10.77, 0.09, 4.17], [1.65, 2.37, 8.12], [7.02, 8.17, 10.86], [0.12, 7.35, 0.58], [8.71, 9.22, 6.6], [0.93, 10.68, 7.83], [0.61, 7.93, 8.99], [8.05, 2.78, 8.48], [8.63, 6.04, 9.17], [11.32, 2.53, 2.37], [1.91, 10.18, 4.39], [3.82, 4.66, 4.98], [8.69, 2.59, 10.95], [4.88, 2.15, 6.68], [6.07, 3.01, 4.06], [2.89, 9.6, 1.09], [1.29, 1.21, 3.72], [11.31, 3.53, 9.44], [9.96, 4.2, 7.42], [11.61, 9.5, 2.38], [6.62, 10.27, 1.61], [4.75, 0.69, 4.39], [4.87, 10.67, 11.06], [3.51, 5.27, 11.09], [3.43, 8.86, 9.14], [0.89, 3.22, 5.4], [0.34, 5.66, 4.05], [6.28, 10.56, 5.34], [9.47, 0.23, 9.03], [6.18, 1.77, 10.94], [10.81, 1.85, 6.5], [8.3, 7.47, 1.32], [1.01, 5.26, 7.11], [4.86, 4.6, 7.75], [6.3, 0.15, 8.54], [7.78, 8.56, 4.21], [9.62, 8.46, 11.07], [7.05, 5.15, 11.27], [2.78, 11.35, 9.88], [1.4, 4.07, 1.02], [7.71, 11.26, 11.1], [3.46, 6.03, 2.23], [0.54, 10.26, 11.02], [6.29, 5.56, 4.0], [7.5, 4.01, 5.96], [4.28, 0.37, 1.44], [9.95, 5.2, 11.23], [9.38, 2.87, 4.47], [1.12, 0.05, 1.42], [7.82, 0.93, 6.18], [7.05, 6.83, 6.69], [2.29, 1.66, 11.7], [8.84, 5.78, 3.74], [8.22, 3.7, 1.87], [2.63, 6.92, 4.86], [4.15, 11.17, 7.18], [3.18, 2.82, 2.56]]}}, "density": {"method": "The volume that VASP's r²SCAN+rVV10 gave after the learned potential's quench.", "known_error": "It was 4% from the measured density (root mean square) in 45 oxide glasses and dense films.", "g_per_cm3": 7.43}, "thermal_conductivity": {"method": "Calculated by the harmonic theory of Allen and Feldman, in r²SCAN+rVV10 without spin, by our plane-wave PAW DFT code. That relaxed the cell's atoms again at its volume, to 0.003 eV/Å, and found its force constants by perturbation theory, at 500 eV and Γ. They were interpolated to 4×4×4 wavevectors, with the long-ranged forces of the Born charges. A mode's diffusivity sums its couplings to the others by the heat flux, and we gave that sum's delta function a Gaussian's standard deviation of 0.88 meV, which is four spacings of the lower half of the modes. The modes have Bose–Einstein statistics, and the structure is frozen at every temperature. Anharmonicity, the long free paths of sound waves, any electrons' heat and a film's interfaces are left out.", "known_error": "It usually reads low, and it failed its check on films. For about 55 bulk oxide glasses at room temperature, it gave a median 0.8 of the measured value, and 0.65 to 1.1 for eight in ten. About a quarter of those were measured as diffusivities, which we multiplied by our own heat capacities. For 19 oxide and nitride films the median was 0.8 too, but that range was 0.5 to 1.6, and it predicted the changes between one laboratory's films no better than assuming none. In–Zn and In–Ga–Zn oxides read 0.45 to 0.75, and no oxide of Hf or Zr could be checked. Other temperatures are nearly unchecked, and the cold values can be much lower still, as Si₃N₄'s was at 100 K.", "cautions": ["Some of these results are doubtful; see the notes after them."], "at_300_k_w_per_m_k": 0.595, "along_x_y_and_z_at_300_k_w_per_m_k": [0.553, 0.608, 0.624], "by_temperature_w_per_m_k": {"100 K": 0.346, "150 K": 0.443, "200 K": 0.512, "250 K": 0.561, "300 K": 0.595, "400 K": 0.636, "500 K": 0.659, "600 K": 0.672}, "notes_on_the_results": {"cautions": ["In this cell, some interpolated modes away from Γ are imaginary, and are left out."]}}, "dielectric_response": {"method": "Perturbation theory in r²SCAN+rVV10 by our DFT code, on a shifted 2×2×2 mesh, with the ions' part from the harmonic modes at Γ. One soft mode can dominate that part in a cell.", "known_error": "These weren't themselves checked against measurements. In 356 oxide cells both constants were a median 2% above those of a method in VASP, whose static constant erred by about 25% against measured oxides. That one was 1.6 to 1.8 times too high for five of nine films with much La or Zr, and only 0.4 to 0.6 of the four highest measured constants, those of Nb₂O₅, SrTa₂O₆, LaLuO₃ and a bismuth borate.", "electronic_dielectric_constant": 3.76, "static_dielectric_constant": 15.9, "mean_born_charges_e": {"Ba": 2.77, "Hf": 4.55, "O": -2.39}}, "run_times": ["r²SCAN+rVV10 relaxation, perturbation theory with a field and Allen–Feldman sums in our DFT code (102 atoms): 960 s on 16 vCPUs (AMD EPYC)."]}